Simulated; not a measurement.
{"formula": "RhF4", "space_group": "Fdd2", "property": "band gap", "method": {"name": "HSE06, without phonons or spin–orbit coupling", "program": "dft", "known_error": "In our one test on a magnet of a 4d or 5d metal HSE06's gap was about 2 eV wider than the measured one, and in 44 magnetic insulators of 3d metals it missed by 0.7 eV on average."}, "notes": ["The least direct gap is taken within one spin.", "HSE06's band edges were sought on its k-mesh, at points where the ground state's bands lie at or near their edges, and where its own levels pointed to a narrower gap. So a place that symmetry doesn't fix is usually taken from those bands, and is only rough.", "An atomic sphere holds only a third to three quarters of a 4d or 5d ion's spin.", "Coordinates of k are in the reciprocal axes of the conventional cell.", "The remaining notes are on the crystal's structure and ground state.", "r²SCAN can choose the wrong magnetic order, or give one to a crystal that really has none."], "caution": "The crystal's structure or ground state is in some doubt; see the notes after the results.", "structure": {"cell": {"a": 9.084, "b": 9.532, "c": 5.805}, "sites": [["Rh", "8a", 0, 0, 0], ["F", "16b", 0.1205, 0.0836, 0.2537], ["F", "16b", 0.1204, 0.0841, 0.789]], "relaxed_in": "r²SCAN", "starting_structure": "a calculated one from the Open Quantum Materials Database"}, "values": {"band_gap_eV": 1.88, "gap_type": "indirect", "valence_top_at": "near k = (0.91, 0, 0)", "conduction_bottom_at": "Γ", "least_direct_gap_eV": 2.08, "least_direct_gap_at": "Γ", "sizes_of_the_largest_moments_within_atomic_spheres_μB": {"Rh": 0.54, "F": 0.12}}, "ground_state": {"method": "r²SCAN", "program": "dft", "energy_above_hull_meV_per_atom": 0, "band_gap_eV": 0.19, "magnetic_order": "ferromagnetic"}, "notes_on_the_results": {"notes": ["Both edges belong to the minority spin.", "The remaining notes are on the crystal's structure and ground state.", "The ground state leaves out spin–orbit coupling, which is strong on Rh, and can change or remove the moments, and with them the order and any gap."]}, "run_times": {"this_property": ["HSE06 single point with band energies, 2 runs (10 atoms, 4×4×4 k-mesh, spin-polarised): 38 s (bands at 4 k-points) and 40 s (bands at 2 k-points) on 16 vCPUs (AMD EPYC)."]}}